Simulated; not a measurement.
{"formula": "CsSbTeO6", "space_group": "Imma", "property": "relaxed structure and formation energy", "method": {"name": "r²SCAN", "program": "our DFT code", "known_error": "On oxides and halides in our tests, it missed measured formation enthalpies by 0.07 eV per atom and volumes by 1% on average. Its competing phases and elements may have used any of our builds. Put on one zero, their energies agreed within 0.13 meV per atom in nine of ten, but about one magnetic run in fifty ended in another state."}, "notes": ["A learned potential took the relaxation's first steps, and DFT finished it. No distortion of lower symmetry was looked for, except any that an order of spins or orbitals brings, so the crystal may be unstable against one.", "The values with spin–orbit coupling rest on a further run, with no atom moved. All the others leave it out. In our tests on six compounds, our DFT code and VASP differed by 0.01 eV per atom on average in the coupling's effect on the formation energy.", "The hull is built from a list of measured and predicted phases of these elements, in the same method. Most of those were relaxed by a learned potential and then loosely by DFT, which in a few left the potential's cell as it was.", "A label such as O1 counts that element's sites, in the structure's order.", "The formation energy is relative to bcc Cs, rhombohedral Sb, trigonal Te and O₂ molecules.", "The relaxed crystal is itself among the listed phases, one from the Materials Project.", "The gap in r²SCAN is typically 20 to 30% too narrow, by our tests."], "caution": "Some of these results are doubtful; see the notes after them.", "structure": {"cell": {"a": 7.211, "b": 7.256, "c": 10.246}, "sites": [["Cs", "4e", 0, 0.25, 0.6241], ["Sb", "4c", 0.25, 0.25, 0.25], ["Te", "4a", 0, 0, 0], ["O", "4e", 0, 0.25, 0.3225], ["O", "4e", 0, 0.25, 0.9316], ["O", "16j", 0.192, 0.0509, 0.1229]], "relaxed_in": "r²SCAN", "before_relaxation": {"source": "a calculated one from the Materials Project", "space_group": "Imma", "cell": {"a": 7.287, "b": 7.356, "c": 10.375}, "sites": [["Cs", "4e", 0, 0.25, 0.6241], ["Sb", "4c", 0.25, 0.25, 0.25], ["Te", "4a", 0, 0, 0], ["O", "4e", 0, 0.25, 0.3239], ["O", "4e", 0, 0.25, 0.9292], ["O", "16j", 0.1942, 0.05, 0.1227]]}}, "values": {"formation_energy_eV_per_atom": -1.528, "energy_above_hull_meV_per_atom": 0, "cohesive_energy_eV_per_atom": 4.03, "band_gap_eV": 1.61, "gap_is_direct": false, "least_direct_gap_eV": 1.99, "density_g_per_cm3": 5.93, "volume_Å3_per_atom": 14.89, "magnetic_order": "none", "formation_energy_with_spin_orbit_eV_per_atom": -1.516, "band_gap_with_spin_orbit_eV": 1.62, "least_direct_gap_with_spin_orbit_eV": 2.0, "dimensions_of_bonding": 3, "is_polar": false, "nearest_neighbours_Å": {"Te–O": 1.91, "Sb–O": 1.95, "Cs–O": 3.09}, "neighbours": {"Cs": "6 O (1 at 3.09, 4 at 3.11 and 1 at 3.15 Å) [CsO₆ octahedron; 12 more O at 3.65 to 3.67 Å]", "Sb": "6 O (2 at 1.95 and 4 at 1.99 Å) [SbO₆ octahedron, angles 87 to 93°]", "Te": "6 O (4 at 1.91 and 2 at 1.94 Å) [TeO₆ octahedron, angles 87 to 93°]", "O1": "2 Sb at 1.95 Å (135° apart) and 1 Cs at 3.09 Å", "O2": "2 Te at 1.94 Å (138° apart) and 1 Cs at 3.15 Å", "O3": "1 Te at 1.91 Å, 1 Sb at 1.99 Å (Te–O–Sb 136°) and 1 Cs at 3.11 Å"}, "shortest_distances_of_other_pairs_Å": {"Sb–Sb": 3.61}, "lowest_mixture_of_other_formulas": [{"formula": "CsTe2O6", "space_group": "R-3m", "share_of_atoms": 0.5, "formation_energy_eV_per_atom": -1.29, "structure_is_from": "the Materials Project"}, {"formula": "Cs2Sb4O11", "space_group": "C2/m", "share_of_atoms": 0.472, "formation_energy_eV_per_atom": -1.69}, {"formula": "O2", "space_group": "C2/m", "share_of_atoms": 0.028, "formation_energy_eV_per_atom": -0.028, "structure_is_from": "the Materials Project"}], "energy_above_that_mixture_meV_per_atom": -85}, "notes_on_the_results": {"notes": ["Through its 6 O, Sb shares corners with 2 Sb (Sb–O–Sb 135°) and 4 Te. Through its 6 O, Te shares corners with 4 Sb and 2 Te (Te–O–Te 138°). That count leaves out Cs.", "Learned potentials relaxed some other structures of this formula and put them higher, and DFT didn't calculate them, so one may still be lower. The nearest is in space group P312, and is estimated to lie about 30 meV per atom higher.", "No moments survive from a start with parallel spins.", "The band gap is indirect, from a point near k = (0.63, 0.01, 0) to Γ. The least direct gap lies at Γ. Here k is in the reciprocal axes of the conventional cell."]}, "run_times": {"relaxation_and_ground_state": ["The learned potential PET-MAD, first guess at the structure, which DFT may not use (18 atoms): 18 s on 4 vCPUs (Intel Xeon).", "Our DFT code, r²SCAN single point, 3 runs (18 atoms): from 5 s (3×3×3 k-mesh) to 29 s (5×5×5 k-mesh) on 4 vCPUs, summing to 44 s.", "Our DFT code, r²SCAN relaxation (18 atoms, 48 k-points, 6 steps): 33 s on 4 vCPUs (Intel Xeon Platinum 8259CL).", "Our DFT code, r²SCAN single point with band energies, 4 runs (18 atoms, 48 k-points): from 13 s to 19 s (both of those: bands at 15 k-points) on 4 vCPUs, summing to 62 s.", "Our DFT code, r²SCAN+SOC single point with band energies (18 atoms, 3×3×3 k-mesh, bands at 12 k-points): 54 s on 4 vCPUs (Intel Xeon Platinum 8259CL).", "Together these used 14 vCPU-minutes."]}}